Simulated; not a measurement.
{"material": "amorphous Ca₅₅Al₄₅", "nominal_atomic_percent": {"Al": 45.0, "Ca": 55.0}, "how_its_cells_were_made": "The learned potential PET-MAD-S 1.6 cooled 6 melts of about 100 atoms (starting temperature 1400 to 1600 K) at 16 to 18 K/ps, with its pressure corrected to DFT's, to 45% of their starting temperature, and then to 300 K in a few ps. VASP, in r²SCAN at one k-point, without spin, then relaxed each glass's atoms and volume at 0 K. So fast a quench leaves more disorder than a real glass has, and the composition may really crystallise or unmix.", "cell": "Number 4 of 6. One cell's values scatter about the glass's.", "atoms_in_the_cell": {"Al": 46, "Ca": 56}, "structure": {"method": "A learned potential's quench, relaxed in r²SCAN by VASP.", "cubic_cell_side_angstrom": 14.351, "positions_angstrom": {"Al": [[12.0, 1.98, 4.29], [9.4, 8.28, 2.88], [1.62, 3.06, 13.51], [3.07, 13.56, 12.83], [12.25, 11.87, 3.92], [3.71, 4.35, 10.0], [7.8, 4.5, 7.67], [13.37, 3.12, 13.03], [2.38, 1.09, 0.67], [3.57, 7.1, 14.09], [11.35, 13.97, 5.57], [14.15, 0.0, 9.62], [5.81, 8.21, 8.3], [4.04, 11.06, 3.92], [3.83, 9.46, 9.58], [8.57, 6.47, 11.82], [0.24, 3.02, 4.67], [9.4, 12.86, 4.14], [1.37, 0.17, 7.44], [5.33, 5.55, 8.25], [2.56, 12.41, 6.17], [8.05, 9.52, 7.53], [7.63, 2.7, 0.48], [12.82, 4.84, 8.72], [13.97, 5.02, 6.34], [7.43, 11.96, 12.64], [11.4, 14.1, 2.69], [7.79, 3.9, 5.04], [3.44, 4.89, 12.68], [6.38, 3.9, 2.67], [1.23, 11.47, 13.0], [13.0, 2.38, 10.46], [6.0, 2.08, 4.66], [10.47, 8.31, 11.49], [7.6, 6.59, 9.29], [9.25, 4.16, 13.24], [11.66, 4.41, 0.29], [10.89, 7.11, 4.83], [3.94, 14.04, 7.76], [1.87, 10.02, 7.58], [14.25, 9.82, 9.37], [13.35, 7.41, 10.04], [5.49, 13.22, 13.87], [5.55, 11.59, 1.73], [13.45, 12.0, 11.02], [10.27, 10.85, 2.22]], "Ca": [[12.61, 8.78, 2.67], [6.72, 3.96, 10.93], [5.59, 13.38, 10.5], [5.61, 2.27, 7.93], [13.49, 8.06, 6.66], [3.31, 4.16, 1.64], [1.42, 6.36, 4.13], [2.15, 12.18, 9.91], [8.91, 1.5, 6.66], [8.79, 12.5, 7.47], [6.45, 5.59, 14.29], [8.37, 13.15, 1.14], [7.74, 9.56, 0.35], [13.25, 12.13, 0.98], [13.49, 12.17, 7.3], [7.78, 7.03, 5.68], [10.48, 10.02, 5.54], [1.78, 9.23, 1.1], [9.23, 5.15, 2.45], [4.64, 2.0, 13.08], [10.45, 7.09, 8.38], [0.94, 10.43, 4.47], [4.4, 10.42, 12.9], [5.97, 13.43, 4.99], [12.97, 1.82, 7.32], [5.08, 7.05, 11.18], [7.68, 9.63, 10.6], [9.92, 3.35, 9.76], [2.0, 3.39, 7.42], [5.24, 11.19, 7.5], [3.01, 1.18, 4.75], [9.0, 1.68, 3.21], [2.57, 1.39, 10.31], [0.12, 0.2, 12.78], [3.96, 8.55, 5.83], [2.17, 6.88, 8.33], [10.91, 1.43, 14.13], [5.03, 7.86, 2.48], [0.29, 5.92, 0.04], [10.44, 11.51, 12.9], [13.2, 9.28, 12.66], [10.52, 7.33, 0.03], [11.14, 10.37, 9.38], [2.61, 12.64, 1.53], [5.41, 0.85, 1.88], [11.75, 5.44, 11.71], [12.63, 5.06, 3.25], [13.93, 2.19, 1.63], [0.78, 4.69, 10.93], [14.31, 14.1, 4.3], [7.33, 10.38, 4.1], [4.8, 4.92, 5.19], [7.97, 0.73, 12.4], [10.73, 4.35, 6.11], [1.83, 8.29, 11.66], [11.07, 14.14, 10.09]]}}, "density": {"method": "The volume that VASP's r²SCAN gave after the learned potential's quench.", "known_error": "Against 31 measured amorphous metals it was 3% high on average, and its root-mean-square error in a change was 9%.", "g_per_cm3": 1.96}, "resistivity": {"method": "Calculated by the Kubo–Greenwood formula, in r²SCAN without spin, by our plane-wave PAW DFT code, at 500 eV on a shifted 3×3×3 mesh. The formula's delta function is broadened to a half-width of 0.1 eV at 1/e of its height. The conductivity is averaged over the axes. The structure is VASP's relaxed one, with no thermal motion, so the temperature enters only by the Fermi function. Spin–orbit coupling, localisation beyond the cell, and a real sample's impurities, voids and surfaces are left out.", "known_error": "It narrowly missed our bar on 93 measured amorphous metals with under 40% of Mn, Fe and Co. It was about 10% low on average, and the root-mean-square error of the logarithm was 26% (32% among films), against 53% for one constant. By a split made afterwards, the 71 that are based on transition metals give 21% against 28%, with 83% of clearly different pairs in the right order, where our bar is 85%. All ten that measure over 300 µΩ cm came out at 0.4 to 0.7 of that. Only one of the 93 held nitrogen, and none was a boride or phosphide of an early transition metal.", "at_300_k_microohm_cm": 267.0, "at_other_broadenings_microohm_cm": {"0.05 eV": 280.0, "0.2 eV": 262.0, "0.4 eV": 240.0}, "notes_on_the_results": {"cautions": ["The ten checked alloys that were calculated at over 200 µΩ cm came out at 0.5 to 1.4 of their measured values, and mostly too low."]}}, "density_of_states": {"method": "Our sums over the same levels, in r²SCAN without spin, by our plane-wave PAW DFT code, each broadened by exp(−x²/s²) with s = 0.15 eV, and counting both spins.", "known_error": "It wasn't checked against measurements. A measured Sommerfeld coefficient is larger than the bare one, by the electrons' coupling to vibrations and spins.", "at_the_fermi_level_per_ev_and_atom": 0.55}, "run_times": ["r²SCAN ground state and Kubo–Greenwood sums in our DFT code (102 atoms): 254 s on 16 vCPUs (AMD EPYC)."]}